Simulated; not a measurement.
{"formula": "MgSO4", "space_group": "Cmcm", "property": "dielectric response", "method": {"name": "r²SCAN perturbation theory, at 0 K", "program": "dft", "known_error": "In our tests against measurements, in r²SCAN, electronic permittivities of main-group and closed-shell compounds were typically 4% too high (65 crystals), and static ones under 20 were 4% off (85, mostly measured at room temperature)."}, "notes": ["The indices and the reflectance, at normal incidence, hold well below the gap and above the vibrations, and the polarisability is by Clausius and Mossotti's relation. A single permittivity is a mean over directions, and the single index and the reflectance follow from the mean electronic permittivity. The principal indices are listed lowest first, and the birefringence is their spread.", "Tensors have x along a and y in the plane of a and b, and a Born tensor is that of the atom at its site's listed position, with a row for each direction of the field. An element's sites are numbered in the structure's order.", "The listed frequencies are harmonic, at Γ and transverse, with each degenerate set given once. Stability away from Γ wasn't calculated.", "The remaining notes are on the crystal's structure and ground state.", "The gap in r²SCAN is typically 20 to 30% too narrow, by our tests."], "structure": {"cell": {"a": 5.183, "b": 7.9, "c": 6.464}, "sites": [["Mg", "4a", 0, 0, 0], ["S", "4c", 0, 0.3509, 0.25], ["O", "8f", 0, 0.2492, 0.0622], ["O", "8g", 0.2346, 0.4622, 0.25]], "relaxed_in": "r²SCAN", "starting_structure": "a measured one from the Crystallography Open Database"}, "values": {"static_permittivity": 6.43, "electronic_permittivity": 2.51, "ionic_permittivity": 3.92, "refractive_index": 1.58, "principal_refractive_indices": [1.579, 1.579, 1.592], "birefringence": 0.013, "reflectance_below_the_gap": 0.051, "electronic_polarisability_Å3_per_formula_unit": 5.28, "static_permittivity_tensor": [[8.59, 0, 0], [0, 5.0, 0], [0, 0, 5.7]], "electronic_permittivity_tensor": [[2.53, 0, 0], [0, 2.49, 0], [0, 0, 2.49]], "born_charges_e": [{"site": "Mg", "mean": 2.3, "tensor": [[2.4, 0, 0], [0, 2.33, -0.32], [0, 0.3, 2.18]]}, {"site": "S", "mean": 3.58, "tensor": [[3.69, 0, 0], [0, 3.55, 0], [0, 0, 3.51]]}, {"site": "O1", "mean": -1.4, "tensor": [[-0.94, 0, 0], [0, -1.6, -0.57], [0, -0.62, -1.65]]}, {"site": "O2", "mean": -1.55, "tensor": [[-2.11, -0.71, 0], [-0.69, -1.34, 0], [0, 0, -1.2]]}], "infrared_active_frequencies_cm-1": [159, 183, 249, 271, 341, 392, 422, 489, 602, 607, 672, 1000, 1036, 1161, 1205], "permittivity_that_each_adds": [0.4, 0.22, 0.44, 1.39, 0.45, 0.21, 0.11, 0.08, 0.01, 0.05, 0.08, 0.03, 0.21, 0.13, 0.13], "other_optical_frequencies_cm-1": [155, 177, 195, 206, 228, 239, 281, 301, 461, 480, 495, 608, 610, 686, 1000, 1012, 1148, 1276], "highest_polar_longitudinal_frequency_cm-1": 1301}, "measured": ["Measured on MgSO4 (Pnma): highest zone-centre phonon 1256 cm⁻¹ (powder, Raman spectroscopy).", "Measured: refractive index 1.56 (orthorhombic, at 589 nm, single value).", "Measured on MgSO4 (phase not stated): static permittivity 8.2 (at 1.6 MHz).", "Measured on MgSO4 (phase not stated): static permittivity 8.2 (293 K, at 500 kHz).", "Measured on MgSO4 (phase not stated): static permittivity 8.2 (298 K)."], "ground_state": {"method": "r²SCAN", "program": "dft", "energy_above_hull_meV_per_atom": 0, "magnetic_order": "none"}, "notes_on_the_results": {"notes": ["Of the 3.92 that the ions add to the mean permittivity, 1.39 comes from the vibration at 271 cm⁻¹ (kinetic energy 66% Mg and 33% O), 0.45 from that at 341 cm⁻¹ (82% Mg and 18% O) and 0.44 from that at 249 cm⁻¹ (84% Mg). The lowest vibration that adds 0.1 or more is at 159 cm⁻¹ (90% O), and adds 0.40. The polar vibrations' mean frequency, weighted by what each adds and taken over inverse squares, is 267 cm⁻¹.", "The lowest optical vibration's kinetic energy is 72% O and 28% S, and the highest one's 56% O and 44% S.", "The structure's symmetry forbids piezoelectricity."]}, "run_times": {"this_property": ["r²SCAN DFPT Γ-point phonons, permittivity and Born charges with their ground state (12 atoms, 72 k-points): 85 s on 16 vCPUs (AMD EPYC)."]}}